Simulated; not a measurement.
{"formula": "MnTiVSe2S2", "space_group": "Cm", "property": "dielectric response", "method": {"name": "r²SCAN finite displacements for the vibrations and the Born charges, by forces and Berry phases, and PBEsol+U (U = 3.9 eV on Mn and 2.4 eV on V) perturbation theory for the electronic permittivity, at 0 K, in its magnetic order and averaged over that order's domains", "program": "dft", "known_error": "In our tests on magnetic insulators, nearly all with a U, PBEsol's electronic permittivity on its own structures was typically 17% above the measured one (17 crystals, whose mean errors ran from 5 to 40%), and in CrN, where it stood in as it does here, both permittivities were about 35% above those of one measured film."}, "notes": ["The indices and the reflectance, at normal incidence, hold well below the gap and above the vibrations, and the polarisability is by Clausius and Mossotti's relation. A single permittivity is a mean over directions, and the single index and the reflectance follow from the mean electronic permittivity. The principal indices are listed lowest first, and the birefringence is their spread.", "Tensors have x along a and y in the plane of a and b, and a Born tensor is that of the atom at its site's listed position, with a row for each direction of the field. An element's sites are numbered in the structure's order.", "The listed frequencies are harmonic, at Γ and transverse, with each degenerate set given once. Stability away from Γ wasn't calculated.", "The static permittivity is for a cell that keeps its shape, so it leaves out any part from a piezoelectric strain.", "The remaining notes are on the crystal's structure and ground state.", "r²SCAN can choose the wrong magnetic order, or give one to a crystal that really has none."], "caution": "Some of these results are doubtful; see the notes after them.", "values": {"static_permittivity": 26.9, "electronic_permittivity": 17.6, "ionic_permittivity": 9.33, "refractive_index": 4.19, "principal_refractive_indices": [3.669, 3.898, 4.907], "birefringence": 1.238, "reflectance_below_the_gap": 0.378, "electronic_polarisability_Å3_per_formula_unit": 27.2, "static_permittivity_tensor": [[19.7, 0, 0.4], [0, 41.9, 0], [0.4, 0, 19.1]], "electronic_permittivity_tensor": [[14.1, 0, -0.8], [0, 24.1, 0], [-0.8, 0, 14.6]], "born_charges_e": [{"site": "Mn", "mean": 2.74, "tensor": [[3.52, 0, 0.89], [0, 2.59, 0], [0.88, 0, 2.11]]}, {"site": "Ti", "mean": 4.61, "tensor": [[2.9, 0, -0.38], [0, 7.08, 0], [-0.37, 0, 3.86]]}, {"site": "V", "mean": 0.35, "tensor": [[0.22, 0, -0.39], [0, 0.06, 0], [-0.5, 0, 0.78]]}, {"site": "Se1", "mean": -2.18, "tensor": [[-1.49, 0, -0.28], [0, -2.19, 0], [-0.14, 0, -2.87]]}, {"site": "Se2", "mean": -2.52, "tensor": [[-1.9, 0, -0.01], [0, -3.62, 0], [-0.13, 0, -2.02]]}, {"site": "S1", "mean": -1.23, "tensor": [[-1.48, 0, -0.06], [0, -0.88, 0], [-0.08, 0, -1.34]]}, {"site": "S2", "mean": -1.77, "tensor": [[-1.77, 0, 0.23], [0, -3.03, 0], [0.33, 0, -0.5]]}], "infrared_active_frequencies_cm-1": [113, 122, 129, 134, 147, 167, 171, 176, 187, 187, 232, 249, 267, 289, 290, 311, 346, 384], "permittivity_that_each_adds": [0.27, 0.09, 0.12, 0.2, 3.81, 1.44, 0.35, 0.07, 0.22, 0.09, 0.33, 0.18, 1.34, 0.21, 0.2, 0.07, 0.18, 0.17], "other_optical_frequencies_cm-1": [], "highest_polar_longitudinal_frequency_cm-1": 392}, "structure": {"cell": {"a": 13.544, "b": 3.576, "c": 6.207, "beta": 116.62}, "sites": [["Mn", "2a", 0, 0, 0], ["Ti", "2a", 0.2604, 0, 0.2179], ["V", "2a", 0.748, 0, 0.7925], ["Se", "2a", 0.3682, 0, 0.7051], ["Se", "2a", 0.6399, 0, 0.3158], ["S", "2a", 0.1303, 0, 0.8142], ["S", "2a", 0.8782, 0, 0.2145]], "relaxed_in": "r²SCAN", "starting_structure": "a calculated one from the Open Quantum Materials Database"}, "ground_state": {"method": "r²SCAN", "program": "dft", "energy_above_hull_meV_per_atom": 0, "magnetic_order": "antiferromagnetic"}, "notes_on_the_results": {"notes": ["Perturbation theory here doesn't take r²SCAN with spin, so the electronic permittivity is PBEsol+U's, on the same structure. HSE06 gave no electronic permittivity. The response to a field didn't converge with the k-points of our usual mesh, and no finer one was run. So PBEsol stood in for HSE06, with a U of 3.9 eV on Mn and 2.4 eV on V. In our tests PBEsol+U's value was 8 to 34% above HSE06's in seven magnets, and 81% in one with a narrow gap, so it doesn't compare well with another crystal's in HSE06.", "Of the 9.33 that the ions add to the mean permittivity, 3.81 comes from the vibration at 147 cm⁻¹ (kinetic energy 27% Ti, 25% Mn, 25% Se, 12% V and 11% S), 1.44 from that at 167 cm⁻¹ (60% Mn and 22% Se) and 1.34 from that at 267 cm⁻¹ (72% S and 25% Ti). The lowest vibration that adds 0.1 or more is at 113 cm⁻¹ (42% Mn, 32% Ti, 14% Se and 13% S), and adds 0.27. The polar vibrations' mean frequency, weighted by what each adds and taken over inverse squares, is 168 cm⁻¹.", "The lowest optical vibration's kinetic energy is 42% Mn, 32% Ti, 14% Se and 13% S, and the highest one's 52% S, 34% Ti and 13% V.", "With so narrow a gap the electronic permittivity can be far off.", "Whether it has a gap depends on its magnetic state, since it is a metal in at least one other that was tried.", "For comparison, the crystal was relaxed again and calculated wholly in PBEsol, with a U of 3.9 eV on Mn and 2.4 eV on V. Its volume there is 0.4% smaller. Its gap on the k-mesh is then 0.38 eV. That gives a mean electronic permittivity of 16.89 and a static one of 27.8, with the lowest vibration at 110 cm⁻¹. That relaxation, and any run in PBEsol with phonons or Berry phases, count in this record's times, but not in its values.", "A separate calculation in HSE06, on the structure that is given, and free to go on to a finer k-mesh, gave a mean electronic permittivity of 11.73. HSE06 was usually the nearer to measurement in our tests on magnets, so this record's electronic permittivity and indices may be too high by more than its known error says. But with so narrow a gap HSE06's can be far off too.", "The remaining notes are on the crystal's structure and ground state.", "In its magnetic order, a distortion shifts atoms by up to 0.01 Å, which is averaged out in the structure that is given.", "Without a U, the gap in r²SCAN of a compound with moments on an open d shell can be several times too narrow."]}, "run_times": {"this_property": ["r²SCAN finite-difference Γ-point phonons with their ground state (14 atoms, 180 k-points, spin-polarised): 31 min on 16 vCPUs (Intel Xeon).", "r²SCAN single point with Berry-phase polarisation, 43 runs (14 atoms, 6×6×6 k-mesh, spin-polarised): 31 s to 3.0 min each on 16 vCPUs, summing to 54 min.", "HSE06 single point (14 atoms, 36 k-points, spin-polarised): 72 s on 16 vCPUs (Intel Xeon).", "HSE06 DFPT permittivity and Born charges with their ground state (14 atoms, 36 k-points, spin-polarised): 48 min on 32 vCPUs (Intel Xeon).", "PBEsol+U single point, 12 runs (14 atoms, spin-polarised): from 9 s (3×3×3 k-mesh, light settings) to 34 s (48 k-points) on 4 vCPUs (AMD EPYC), summing to 3.5 min.", "PBEsol+U single point, 3 runs (14 atoms, spin-polarised): from 25 s to 38 s (both of those: 180 k-points) on 16 vCPUs (Intel Xeon), summing to 1.7 min.", "PBEsol+U search for the lowest filling of the orbitals, 3 runs (14 atoms, 8 k-points, spin-polarised, light settings): 5 to 13 s each on 4 vCPUs, summing to 27 s.", "PBEsol+U single point with band energies, 7 runs (14 atoms, 180 k-points, spin-polarised): from 28 s (bands at 30 k-points) to 89 s (bands at 260 k-points) on 16 vCPUs (Intel Xeon), summing to 6.0 min.", "PBEsol+U DFPT permittivity and Born charges with their ground state (14 atoms, 180 k-points, 384-point k-mesh for the density and further k-points of its own for the field's response, spin-polarised): 22 min on 32 vCPUs (Intel Xeon).", "PBEsol+U relaxation (14 atoms, 64 k-points, spin-polarised, 6 steps): 37 s on 16 vCPUs (Intel Xeon).", "PBEsol+U DFPT Γ-point phonons, permittivity and Born charges with their ground state (14 atoms, 180 k-points, 384-point k-mesh for the density and further k-points of its own for the field's response, spin-polarised): 48 min on 32 vCPUs (Intel Xeon).", "Together these used 89 vCPU-hours."]}}